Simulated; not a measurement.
{"formula": "GaAlSb2", "space_group": "R3m", "property": "point defect", "of": {"defect": "Mg on Ga's site"}, "method": {"name": "r²SCAN+rVV10 supercell at one k-point, searched from several starting structures in PBEsol, corrected for its size, and set against HSE06's band edges", "program": "VASP 6.6.1, with our DFT code for the band edges and the permittivity, and pydefect 0.10.1 for the correction", "known_error": "Twenty-four acceptors' levels were 0.26 eV from measured ones on average, and mostly too deep; formation energies were 0.5 eV off for Schottky and Frenkel pairs, nearly all in halides, and a like calculation of neutral oxygen vacancies was 0.8 eV off."}, "notes": ["Charges from +1 to −1 were calculated, in a supercell of 48 atoms whose images lie 11.5 Å apart. There, at one mean-value k-point, away from Γ, VASP relaxed six defect structures with PBEsol, and then, with r²SCAN+rVV10, the best at each charge that the defect held. A relaxation stops, often at its first step in the second functional, once it is predicted to gain under 4 meV more in the first or 8 meV in the second, and that gain is counted. One that runs out of steps may have up to 50 meV left. The size correction (after Kumagai and Oba) uses a static permittivity of 13.6 to 13.8 by axis.", "Only the nearest neighbours are listed, so longer bonds may be left out.", "The remaining notes are on the crystal's structure and ground state.", "Without spin–orbit coupling, a narrow gap in r²SCAN+rVV10 of a compound of Sb, Te, Hg or Tl can be too wide as well as too narrow.", "With spin–orbit coupling a gap in r²SCAN+rVV10 is usually too narrow, so it needn't be nearer the real one than the gap without."], "structure": {"cell": {"a": 4.338, "c": 21.234}, "sites": [["Ga", "3a", 0, 0, 0], ["Al", "3a", 0, 0, 0.4997], ["Sb", "3a", 0, 0, 0.1246], ["Sb", "3a", 0, 0, 0.6253]], "relaxed_in": "r²SCAN+rVV10", "starting_structure": "a calculated one from the Materials Project"}, "values": {"host_band_gap_eV": 1.05, "stable_charges": [0, -1], "transition_levels": [{"charges": "0/-1", "above_valence_band_eV": 0.03, "below_conduction_band_eV": 1.02, "kind": "shallow acceptor"}], "formation_energy_with_fermi_level_at_valence_band_top_eV": {"0": 0.89, "-1": 0.92}, "formation_energy_with_fermi_level_in_mid_gap_eV": 0.39, "growth_for_these_energies": {"favours_the_defect": "most", "chemical_potentials_from_elements_at_0_K_eV": {"Mg": -0.82, "Ga": -0.41}, "in_equilibrium_with": ["elemental Sb", "solid AlSb from the Materials Project", "solid Mg₃Sb₂ from the Materials Project"]}}, "ground_state": {"method": "r²SCAN+rVV10", "program": "our DFT code", "energy_above_hull_meV_per_atom": 3, "magnetic_order": "none"}, "notes_on_the_results": {"notes": ["Aligned by the mean electrostatic potential, HSE06's valence-band top lies 0.17 eV below r²SCAN+rVV10's, and its conduction-band bottom 0.19 eV above r²SCAN+rVV10's, whose gap is 0.68 eV with the supercell's settings. These values leave out spin–orbit coupling, which narrows the ground state's gap by 0.21 eV. Unless it is said below, a deep level stays put while those edges move, so its depth changes by that edge's shift.", "The level (0/−1) is shallow: no deeper state of its hole was found by a search that began in PBEsol, and a hydrogen-like model with a calculated band mass of 0.35 free-electron masses binds it by roughly 0.025 eV.", "At a charge of −1, it has 4 Sb at 2.73 Å, where Ga had 4 Sb at 2.65 Å.", "These energies put the crystal 3 meV per atom above its competing phases of other formulas, which is within the functional's error, so it is taken as level with them, which narrows the chemical potentials' range or fixes them.", "With the Fermi level less than 0.13 eV below the conduction-band bottom its energy is below zero, so it would form until it had pushed the Fermi level back."]}, "run_times": {"this_property": ["Our DFT code, r²SCAN single point, 2 runs (4 atoms): 5 s (108 k-points) and 8 s (392 k-points) on 4 vCPUs (AMD EPYC).", "Our DFT code, r²SCAN single point with band energies, 4 runs (4 atoms, 196 k-points): from 6 s (bands at 4 k-points) to 12 s (bands at 98 k-points) on 4 vCPUs, summing to 32 s.", "Our DFT code, HSE06 single point with band energies (4 atoms, 108 k-points, bands at 1 k-point): 20 s on 16 vCPUs (AMD EPYC).", "Our DFT code, r²SCAN DFPT Γ-point phonons, permittivity and Born charges with their ground state (4 atoms, 392 k-points, further k-points of its own for the field's response): 2.6 min on 4 vCPUs (Intel Xeon 6975P-C).", "pydefect, finite-size charge corrections, 5 runs: 1 to 2 s each on 4 vCPUs (Intel Xeon), summing to 9 s.", "Its runs, timed or not, include those on the perfect crystal, and any on an element, but not those behind its hull of competing phases."]}}